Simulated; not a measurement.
{"formula": "RbLiReCl6", "space_group": "P-31c", "property": "magnetic ordering temperature, exchange couplings and magnons", "method": {"name": "r²SCAN+rVV10 fit to collinear orders' energies, with a classical Monte Carlo", "program": "The DFT code and UppASD 6.0.2", "known_error": "On insulators in our tests, it came within a quarter of the measured ordering temperature for 8 of 17, and was mostly too high."}, "notes": ["These values belong to the calculated collinear order, which may well not be the real one, and another order would have others.", "The couplings are from the energies of collinear orders, with the relaxed crystal held. 9 runs were made, in cells of up to 36 atoms. The k-meshes have 12 to 32 points.", "The model leaves out anisotropy, which can hold a collinear order against a small gain.", "The Curie–Weiss temperature is much rougher than an ordering temperature, and can have the wrong sign where couplings compete.", "A coupling's neighbours are the number of such pairs that an atom of its first site has, on average.", "With the same couplings, quantum spins S would have mean-field and Curie–Weiss temperatures (S + 1)/S times as large as these classical ones.", "The values leave out spin–orbit coupling.", "The remaining notes are on the crystal's structure and ground state.", "Without a U, the gap in r²SCAN+rVV10 of a compound with moments on an open d shell can be several times too narrow.", "With spin–orbit coupling a gap in r²SCAN+rVV10 is usually too narrow, so it needn't be nearer the real one than the gap without.", "The magnetic orders were compared without spin–orbit coupling, which is strong on Re, and can change which is lowest.", "r²SCAN+rVV10 can choose the wrong magnetic order, or give one to a crystal that really has none."], "caution": "Some of these results are doubtful; see the notes after them.", "structure": {"cell": {"a": 6.346, "c": 14.529}, "sites": [["Rb", "2b", 0, 0, 0], ["Li", "2c", "1/3", "2/3", 0.25], ["Re", "2d", "2/3", "1/3", 0.25], ["Cl", "12i", 0.0201, 0.373, 0.6559]], "relaxed_in": "r²SCAN+rVV10", "starting_structure": "a calculated one from the Alexandria database"}, "values": {"neel_temperature_K": null, "mean_field_temperature_K": null, "curie_weiss_temperature_K": -19, "model_keeps_the_order": false, "magnon_bandwidth_meV": null, "mean_spins_with_what_they_induce_μB": {"Re": 3.0}, "chief_couplings": [{"pair": "Re–Re", "distance_Å": 6.35, "neighbours": 6, "spins": "67% opposed", "J_meV": -0.76}, {"pair": "Re–Re", "distance_Å": 8.14, "neighbours": 6, "spins": "33% opposed", "J_meV": -0.07}]}, "ground_state": {"method": "r²SCAN+rVV10", "program": "dft", "energy_above_hull_meV_per_atom": 36, "magnetic_order": "antiferromagnetic"}, "notes_on_the_results": {"notes": ["They are fitted to E = −Σ J e·e over pairs of unit vectors, so a positive J favours parallel spins. There are 2 couplings, out to 8.1 Å, which take in those of longer bonds. The fit misses the energies by 0.07 meV per spin, where those energies span 3.3 meV per spin. So large a misfit could hide weak couplings that matter, so the results are rough.", "All of one atom's couplings add up to: Re +1.37 meV. In such a sum each counts as positive where it favours this order. In the model, parallel spins lie 3.2 meV per spin above this order, with the structure held.", "Cooled in UppASD, the model ends in a spiral or canted state, 0.46 meV per spin below this order. That gain is 40.0% of the cooled state's energy. In that state the Re–Re pairs at 6.35 Å that are parallel in this order have a mean cosine of −0.38, and the Re–Re pairs at 6.35 Å that are opposed in this order have a mean cosine of −0.56.", "In a classical Monte Carlo (UppASD) the cooled state orders at 2.6 K, against 8.8 K in mean field. Since that state isn't the collinear order that was calculated, neither of its temperatures is given as a value. In one direction its order has next to no stiffness, since its layers or chains are hardly coupled or since couplings cancel, and a lone layer or chain of such spins never quite orders. So the Monte Carlo's figure is only an estimate: the temperature at which the order spreads across the finite sample that was simulated, or across one of its layers. Whether and where the real crystal orders would depend on its anisotropy and on quantum fluctuations, which are left out.", "The remaining notes are on the crystal's structure and ground state.", "The ground state's band edges weren't searched for again with spin–orbit coupling, so its gap with that may be too wide."]}, "run_times": {"this_property": ["r²SCAN+rVV10 single point, 7 runs (36 atoms, spin-polarised): from 12 s to 32 s (both of those: 12 k-points) on 16 vCPUs (Intel Xeon), summing to 2.5 min.", "r²SCAN+rVV10 single point, 2 runs (18 atoms, 32 k-points, spin-polarised): 19 to 20 s each on 4 vCPUs (Intel Xeon).", "UppASD, classical Heisenberg Monte Carlo temperature scan with the model's ground state (4 spins and 24 couplings per cell, supercells of some thousands of spins): 28 s on 16 vCPUs (AMD EPYC).", "Together these used 50 vCPU-minutes."]}}